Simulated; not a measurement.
{"title": "Diffusion of B through AuAl₂, as an interstitial", "series": ["B in intermetallic compounds, between the sites", "Light impurities in AuAl₂, between the sites"], "method": "Plane-wave PAW DFT in VASP 6.6.1, in a neutral periodic cell of the ideal crystal, of fixed size, with no spin–orbit coupling. The supercells have no spin, though PBEsol tested the guest's main structures for a moment. The learned potentials PET-MAD-S 1.6 and PET-OMat-S 1.0 proposed structures and shaped the optimiser's steps, and give none of the values. r²SCAN relaxed them with quicker settings: a coarse 2×2×2 k-mesh, a smearing of 0.2 eV, a cutoff of 400 eV, and softer PAW datasets, some with fewer semicore shells. Those also gave the guest's force constants, by central differences with the host held still. Its final energies are single points at 500 eV, with the recommended or harder datasets, on a 5×5×5 mesh in the coarse mesh's density (Harris's energy), extrapolated from a smearing of 0.1 eV to none. For those each structure was given any symmetry that it had within 0.1 Å, and stretched to those datasets' lattice, which was relaxed at 800 eV. r²SCAN+rVV10, PBEsol and RPBE gave single points at those structures on the coarse mesh, stretched to each one's own lattice (for r²SCAN+rVV10 only to first order, by the pressure), and take r²SCAN's correction for the mesh and its force constants. Each relaxed its own gases and elements.", "search": "Between them the potentials found 23 forms and tried 124 paths. r²SCAN's runs on those that could matter numbered 69 for single points, 5 for relaxations and 18 for searches for saddles. Each new saddle that converged was followed down to its ends. Twenty random cases were searched again, harder and from another seed but with the same potentials. They gave no path that was over 0.02 eV (1%) lower. The guest may push out a host atom that stays near, but the crystal has no other defect. In a real film, grain boundaries are often much faster than the lattice.", "definitions": "A migration barrier is the highest saddle of the lowest path found on which the guest can travel without end in those directions, over its lowest form. Directions are on the conventional cell's three axes. The diffusivity is a lone interstitial's, from harmonic transition-state theory for each hop found, summed over the crystal's network of them. It counts only the guest's own vibrations, and leaves out the host's, tunnelling, recrossing, expansion, melting and changes of phase. The theory fails where a barrier is under a few kT, and an error of 0.1 eV is 0.75 decades at 400 °C. The activation energy and D₀ are those of the tangent to ln D against 1/kT. The permeability is the interstitials' steady flux times a film's thickness, with 1 bar of each named gas on one side and no guest on the other. It assumes a dilute solution, surfaces in equilibrium with the gases, and that no compound of the guest forms, so under a reactive gas it's only a coefficient, to be scaled down to the guest's real activity. A relaxation volume is the defect's swelling of the crystal at a fixed shape: the rise in the cell's pressure times its volume, over the bulk modulus for an even scaling of the perfect crystal. A free crystal's can differ much where the crystal is anisotropic or its atoms shift under pressure, and a small one even in sign. The strain energy is roughly what the even swelling would release, and hasn't been taken off.", "known_errors": "The main method was set against measurements of B, C, N or O in compounds: 1 of its activation energies was off by 8% (0.17 eV too high). That had too few cases for a verdict. Any other quantity here is unchecked. In tests, a still finer mesh moved barriers by up to 0.04 eV (3%) in eight cases, harder datasets at 600 eV by up to 0.01 eV (1%) in six, and a self-consistent density by as much in five. The fine mesh's own correction can be 0.2 eV (about 10%), so the path that the coarse one chose may not be quite the lowest. The cell's size wasn't tested. Relaxation volumes come from the coarse mesh, and were up to 12% off for five interstitials, and probably about 20% for copper's vacancy, though one doubtful test gave 50%. A hop that seemed to lie well under the highest had only one single point, which can miss its top.", "doubts": ["Some of these results are doubtful; see the notes after them."], "host": {"name": "AuAl₂", "structure": "fluorite", "space_group": "Fm-3m (225)", "r²SCAN lattice constants, Å": [6.005, 6.005, 6.005], "r²SCAN bulk modulus, under a uniform stretch with no relaxation, GPa": 119, "supercell": "96 sites, about 12 Å or more from their images", "formation energy, eV per atom": {"r²SCAN": -0.49, "r²SCAN+rVV10": -0.47, "PBEsol": -0.46, "RPBE": -0.42}, "r²SCAN mean Bader charges, e": {"Au": -3.61, "Al": 1.81}}, "traps": "In r²SCAN, the Al vacancy binds this guest by 2.24 eV. That vacancy isn't a plain one: with the guest a host atom takes another element's site. In r²SCAN, the Au vacancy binds this guest by 3.86 eV. With vacancies in equilibrium, r²SCAN has at most about 10^-5 of the guests as interstitials at 400 °C. So a measured diffusivity would be that much lower, unless the guest moves faster with vacancies, which wasn't calculated. Such traps lower the effective diffusivity, but not the steady permeation by interstitials.", "values": {"migration barrier in all three dimensions, eV": {"static": {"r²SCAN": 0.59, "r²SCAN+rVV10": 0.64, "PBEsol": 0.59, "RPBE": 0.53}, "with zero-point energies": {"r²SCAN": 0.57, "r²SCAN+rVV10": 0.62, "PBEsol": 0.6, "RPBE": 0.51}}, "agreement": "r²SCAN, r²SCAN+rVV10, PBEsol and RPBE put the lowest static barrier from 0.53 to 0.64 eV, a spread of 19% of r²SCAN's value.", "diffusivity": {"log₁₀ D, with D in m²/s": {"100 °C": {"r²SCAN": -13.9, "r²SCAN+rVV10": -14.6, "PBEsol": -14.5, "RPBE": -13.0}, "400 °C": {"r²SCAN": -10.4, "r²SCAN+rVV10": -10.9, "PBEsol": -10.9, "RPBE": -9.9}, "800 °C": {"r²SCAN": -8.9, "r²SCAN+rVV10": -9.2, "PBEsol": -9.3, "RPBE": -8.6}}, "activation energy at 400 °C, eV": {"r²SCAN": 0.56, "r²SCAN+rVV10": 0.61, "PBEsol": 0.6, "RPBE": 0.5}, "log₁₀ D₀ at 400 °C, with D₀ in m²/s": {"r²SCAN": -6.2, "r²SCAN+rVV10": -6.3, "PBEsol": -6.5, "RPBE": -6.2}}, "log₁₀ of the permeability, in atoms m⁻¹ s⁻¹": {"under B₂H₆ and H₂": {"100 °C": {"r²SCAN": -15.6, "r²SCAN+rVV10": -13.8, "PBEsol": -13.2, "RPBE": -14.7}, "400 °C": {"r²SCAN": 4.2, "r²SCAN+rVV10": 5.1, "PBEsol": 5.3, "RPBE": 4.7}, "800 °C": {"r²SCAN": 13.4, "r²SCAN+rVV10": 14.0, "PBEsol": 14.0, "RPBE": 13.7}}}}, "the lowest form, in r²SCAN": {"form": "The guest is on a site of Au, 0.19 Å from its centre. An atom of Au (3.4 Å from the guest) lies off the sites, or shares one.", "guest's nearest atoms' distances, Å": {"Al": [2.39, 2.39, 2.39, 2.39, 2.55, 2.55, 2.55, 2.55]}, "guest's Bader charge, e": -2.89, "guest's Bader volume, Å³": 24.9, "quanta of the guest's vibrations, meV": [40, 40, 43], "relaxation volume, Å³": -5.3, "strain energy of the fixed cell, eV": 0.01, "atoms around the guest (x y z from it, Å)": "Al 1.42 1.29 1.42; Al -1.42 1.29 1.42; Al 1.42 1.29 -1.42; Al -1.42 1.29 -1.42; Al 1.44 -1.53 1.44; Al -1.44 -1.53 1.44; Al 1.44 -1.53 -1.44; Al -1.44 -1.53 -1.44; Au 0.00 -3.35 0.00"}, "the highest saddle for travel in all three dimensions, in r²SCAN": {"on a hop in which": "the guest moves 2.26 Å", "form": "The guest lies 1.92 Å from the nearest site, which is one of Al.", "guest's nearest atoms' distances, Å": {"Al": [2.17, 2.17, 2.72, 2.72, 2.72, 2.72], "Au": [2.4, 2.4]}, "guest's Bader charge, e": -1.24, "guest's Bader volume, Å³": 15.2, "quanta of the guest's vibrations across the path, meV": [36, 47], "relaxation volume, Å³": 2.3, "strain energy of the fixed cell, eV": 0.0, "atoms around the guest (x y z from it, Å)": "Al 1.75 0.91 -0.91; Al -1.75 0.91 -0.91; Au 0.00 -0.60 -2.33; Au 0.00 2.33 0.60; Al 1.49 0.77 2.14; Al -1.49 0.77 2.14; Al 1.49 -2.14 -0.77; Al -1.49 -2.14 -0.77; Au -3.11 -0.67 0.67; Au 3.11 -0.67 0.67; Al 1.52 -2.17 2.17; Al -1.52 -2.17 2.17"}, "path": {"about": "These hops can be repeated without end, with any steps between forms that differ by under 0.35 Å, which are taken to have no barrier and aren't listed. Energies here are r²SCAN's with the quicker settings, which can be 0.1 eV or more off, over form A, which is the lowest. A form with no energy wasn't fully relaxed in DFT, and its shape may be a learned potential's.", "forms": {"A": {"energy, eV": 0.0, "form": "The guest is on a site of Au, 0.19 Å from its centre. An atom of Au (3.4 Å from the guest) lies off the sites, or shares one.", "guest's nearest atoms' distances, Å": {"Al": [2.39, 2.39, 2.39, 2.39, 2.55, 2.55, 2.55, 2.55]}}, "B": {"energy, eV": -0.02, "form": "The guest lies 1.4 Å from the nearest site, which is one of Au.", "guest's nearest atoms' distances, Å": {"Au": [2.05], "Al": [2.17, 2.17, 2.17, 2.17]}}}, "hops": [{"from": "B", "to": "B", "in which": "the guest moves 1.99 Å", "top, eV": 0.35}, {"from": "B", "to": "B", "in which": "the guest moves 2.26 Å", "top, eV": 0.44}]}, "notes_on_the_results": {"doubts": ["In the lowest interstitial at least one of the host's atoms has left its own site, which may take a high barrier. The values assume that such an atom stays near, though it may go off altogether and leave the guest with a vacancy.", "With the quicker settings, which chose the path, r²SCAN's barrier was 0.44 eV."]}, "run_times": ["a perfect crystal, relaxed in r²SCAN in VASP, 5 runs (1 to 12 atoms): 50 to 417 s each on 32 vCPUs (AMD EPYC, Intel Xeon).", "a perfect crystal, relaxed in PBEsol in VASP, 4 runs (1 to 12 atoms): 27 to 209 s each on 32 vCPUs (AMD EPYC, Intel Xeon).", "a perfect crystal, relaxed in RPBE in VASP, 4 runs (1 to 12 atoms): 27 to 324 s each on 32 vCPUs (AMD EPYC).", "a perfect crystal, relaxed in r²SCAN+rVV10 in VASP, 4 runs (1 to 12 atoms): 52 to 400 s each on 32 vCPUs (AMD EPYC, Intel Xeon).", "a reference gas, relaxed in r²SCAN in VASP, with its vibrations, 2 runs (2 to 8 atoms): 197 to 926 s each on 16 vCPUs (AMD EPYC).", "a reference gas, relaxed in PBEsol in VASP, with its vibrations, 2 runs (2 to 8 atoms): 195 to 347 s each on 16 vCPUs (AMD EPYC).", "a reference gas, relaxed in RPBE in VASP, with its vibrations, 2 runs (2 to 8 atoms): 90 to 338 s each on 16 vCPUs (AMD EPYC).", "a reference gas, relaxed in r²SCAN+rVV10 in VASP, with its vibrations, 2 runs (2 to 8 atoms): 550 to 2,376 s each on 16 vCPUs (AMD EPYC).", "single points in r²SCAN and r²SCAN+rVV10 in VASP, with Bader charges by critic2, and r²SCAN's levels on the fine mesh, 6 runs (96 to 97 atoms): 1,142 to 2,680 s each on 32 vCPUs (AMD EPYC, Intel Xeon).", "a PBEsol single point in VASP, on the coarse mesh, 6 runs (96 to 97 atoms): 206 to 352 s each on 16 vCPUs (AMD EPYC, Intel Xeon).", "a RPBE single point in VASP, on the coarse mesh, 6 runs (96 to 97 atoms): 303 to 418 s each on 16 vCPUs (AMD EPYC, Intel Xeon).", "a search for forms and paths with the learned potential PET-MAD-S 1.6, which only proposes structures (97 atoms): 1,572 s on 8 vCPUs (Intel Xeon).", "a search for forms and paths with the learned potential PET-OMat-S 1.0, which only proposes structures (97 atoms): 471 s on 8 vCPUs (AMD EPYC).", "the choice of the next runs, with any further paths from the learned potential PET-MAD-S 1.6, 16 runs: 3 to 65 s each on 4 vCPUs (AMD EPYC, Intel Xeon).", "a r²SCAN single point in VASP, to screen a proposed structure, 69 runs (97 atoms): 240 to 681 s each on 16 vCPUs (AMD EPYC, Intel Xeon).", "a r²SCAN relaxation in VASP, with the guest's force constants, 5 runs (97 atoms): 1,022 to 2,161 s each on 32 vCPUs (AMD EPYC, Intel Xeon).", "a r²SCAN search for a saddle in VASP, with the guest's force constants and a descent to its ends, 12 runs (97 atoms): 497 to 4,647 s each on 32 vCPUs (AMD EPYC, Intel Xeon).", "a r²SCAN search for a saddle in VASP, from an elastic band, with the guest's force constants and a descent to its ends, 6 runs (97 atoms): 2,490 to 5,423 s each on 32 vCPUs (AMD EPYC, Intel Xeon).", "PBEsol single points in VASP, with and without spin, 2 runs (97 atoms): 520 to 691 s each on 16 vCPUs (AMD EPYC, Intel Xeon)."]}